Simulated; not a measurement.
{"formula": "Sr4LaO(BO3)3", "space_group": "Cm", "property": "Seebeck coefficient against doping and temperature", "of": {"carriers": "electrons"}, "method": {"name": "Boltzmann equation at a constant relaxation time, on r²SCAN's bands with spin–orbit coupling", "program": "The DFT code and BoltzTraP2 26.3.1", "known_error": "In our only tests with gaps over 1 eV in r²SCAN, on three oxides and TiCoSb, whose gaps reach 2.2 eV, it fell short of all 14 measured coefficients, typically by a third. Our checks add no k-points between the lines that a note describes, so a value can occasionally be off by several times what they show, above all where many bands cross near an edge, as in a supercell."}, "notes": ["Each mass is that of one parabolic band with as many electrons and the same conductivity or Seebeck coefficient.", "The values without an axis are for grains of all orientations side by side. In so low a symmetry the axes are the conductivity's principal ones, which are found anew at each doping and temperature.", "While one sign of carrier conducts, the coefficient depends on how the relaxation time changes with energy, and not on its length. The second set of values has scattering in proportion to the density of states, which in doped crystals missed measurements by more, nearly always falling short, and sometimes had the wrong sign.", "The highest power factor is sought among the dopings of 10¹⁷ to 10²¹ per cm³ that give the coefficient the carriers' own sign, and leave the Fermi level within 0.5 eV of the gap.", "Doping only moves the Fermi level in the static crystal's bands, which is crude at 10²¹ per cm³. Phonon drag and polarons are left out, and whether the crystal can be so doped or so heated isn't calculated.", "The remaining notes are on the crystal's structure and ground state.", "The gap in r²SCAN is typically 20 to 30% too narrow, by our tests."], "values": {"net_doping_per_cm3": [1e+18, 1e+19, 1e+20, 1e+21], "seebeck_coefficient_microvolt_per_K": {"300 K": [-427, -234, -82, -22], "600 K": [-521, -325, -147, -40], "900 K": [-579, -382, -196, -55]}, "seebeck_coefficient_with_scattering_by_density_of_states_microvolt_per_K": {"300 K": [-377, -187, -43, -10], "600 K": [-461, -265, -87, -14], "900 K": [-512, -315, -127, -22]}, "seebeck_coefficient_by_axis_microvolt_per_K": {"best conducting": {"300 K": [-430, -239, -88, -39], "600 K": [-534, -339, -166, -63], "900 K": [-604, -407, -223, -79]}, "second": {"300 K": [-426, -234, -80, 15], "600 K": [-515, -319, -138, 14], "900 K": [-563, -366, -175, 6]}, "third": {"300 K": [-421, -228, -71, 46], "600 K": [-500, -304, -118, 52], "900 K": [-542, -344, -150, 40]}}, "conductivity_over_relaxation_time_1e18_per_ohm_m_s": {"300 K": [0.046, 0.46, 4.1, 20], "600 K": [0.041, 0.41, 3.7, 19], "900 K": [0.035, 0.34, 3.1, 18]}, "conductivity_over_relaxation_time_by_axis_1e18_per_ohm_m_s": {"best conducting": {"300 K": [0.06, 0.6, 5.7, 43], "600 K": [0.057, 0.57, 5.4, 42], "900 K": [0.053, 0.52, 5.0, 40]}, "second": {"300 K": [0.043, 0.43, 3.8, 12], "600 K": [0.038, 0.37, 3.3, 11], "900 K": [0.03, 0.3, 2.7, 9.5]}, "third": {"300 K": [0.035, 0.34, 2.9, 3.9], "600 K": [0.028, 0.28, 2.3, 3.9], "900 K": [0.021, 0.21, 1.7, 3.7]}}, "fermi_level_above_the_conduction_band_bottom_eV": {"300 K": [-0.06, 0.0, 0.12, 0.38], "600 K": [-0.18, -0.06, 0.09, 0.37], "900 K": [-0.34, -0.16, 0.05, 0.36]}, "conductivity_mass_in_electron_masses": {"300 K": [0.61, 0.62, 0.68, 1.4], "600 K": [0.69, 0.69, 0.76, 1.5], "900 K": [0.81, 0.82, 0.9, 1.6]}, "seebeck_mass_in_electron_masses": {"300 K": [0.59, 0.6, 0.62, 0.74], "600 K": [0.62, 0.62, 0.64, 0.67], "900 K": [0.65, 0.65, 0.67, 0.62]}, "highest_power_factor_over_relaxation_time_1e10_W_per_m_K2_s": {"300 K": 3.1, "600 K": 8.0, "900 K": 13}, "doping_at_that_power_factor_per_cm3": {"300 K": 4e+19, "600 K": 1e+20, "900 K": 2e+20}, "seebeck_coefficient_at_that_power_factor_microvolt_per_K": {"300 K": -136, "600 K": -145, "900 K": -158}, "gap_of_these_bands_eV": 4.62}, "structure": {"cell": {"a": 8.447, "b": 16.645, "c": 3.819, "beta": 101.97}, "sites": [["Sr", "4b", 0, 0.1126, 0], ["Sr", "4b", 0.117, 0.3171, 0.3282], ["La", "2a", 0.3605, 0, 0.6739], ["B", "2a", 0.7344, 0, 0.3733], ["B", "4b", 0.3092, 0.1928, 0.7549], ["O", "2a", 0.1956, 0, 0.0952], ["O", "2a", 0.5665, 0, 0.2866], ["O", "4b", 0.1587, 0.1699, 0.5666], ["O", "4b", 0.3182, 0.4281, 0.417], ["O", "4b", 0.3275, 0.264, 0.9432], ["O", "4b", 0.4427, 0.1442, 0.7507]], "relaxed_in": "r²SCAN", "starting_structure": "a calculated one from the Open Quantum Materials Database"}, "ground_state": {"method": "r²SCAN", "program": "dft", "energy_above_hull_meV_per_atom": 9, "magnetic_order": "none"}, "notes_on_the_results": {"notes": ["The bands have a gap of 4.62 eV, against a gap of 4.62 eV without spin–orbit coupling. r²SCAN puts empty f bands too low and filled ones too high, so these results would be unreliable if the narrow f bands of La lay near a band edge, which this calculation doesn't tell.", "Within 0.3 eV of their bottom, the conduction bands have minima at Γ (one valley).", "The sums count the calculated bands' states within 1.2 eV of the band edges, with BoltzTraP2's limit on the Fermi function's argument (fd._FD_XMAX) set to 60. For the second set, our script finds the mean squared velocity at each energy in bins of 0.005 meV, on up to eight randomly shifted k-meshes.", "BoltzTraP2 interpolated the bands from 425 k-points that symmetry leaves distinct, and misses further points near the edges by about 1 meV. The crystal's lattice planes lie up to 8.3 Å apart, so each k-point near a band edge was put on a line of 16 across the zone, at right angles to those planes. As a check, the sums were repeated with lines of half as many, and with a Fourier series that is smoother from one line to the next, each time with other random shifts. That changes the given tables of Seebeck coefficients and conductivities by 1% or less, with a coefficient's size taken as at least 86 μV/K and at most 500."]}, "run_times": {"this_property": ["r²SCAN+SOC single point with band energies, 3 runs (18 atoms, 45 k-points): from 30 s (bands at 32 k-points) to 51 s (bands at 77 k-points) on 16 vCPUs (AMD EPYC), summing to 2.1 min.", "r²SCAN+SOC single point with band energies, 2 runs (18 atoms, 45 k-points, bands at 150 k-points): 1.8 to 2.8 min each on 16 vCPUs (Intel Xeon).", "BoltzTraP2, band interpolation and Boltzmann transport, 3 runs (18 atoms, 30 bands): from 44 s to 47 s (both of those: 425 irreducible k-points) on 4 vCPUs (AMD EPYC), summing to 2.2 min.", "BoltzTraP2, band interpolation and search for valleys (18 atoms, 30 bands, 131 irreducible k-points): 3 s on 4 vCPUs (Intel Xeon).", "Together these used 1.9 vCPU-hours."]}}